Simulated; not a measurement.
{"formula": "SrPdAl3", "space_group": "Cmcm", "property": "optical response and colour of a metal", "method": {"name": "r²SCAN", "program": "dft", "known_error": "In our tests on 21 metals, its reflectance near 633 nm missed the measured one by 4 percentage points in the median, but by 19 to 28 in copper, TiN and AuAl₂, and in an earlier test by 38 in VN."}, "notes": ["The spectrum is that of independent particles, without local fields or spin–orbit coupling. The free electrons' damping isn't calculated, but taken as 0.1 eV. The transitions between bands are smeared by 0.1 eV, and their lifetimes, which would smooth peaks and dips, are left out.", "A reflectance is a flat surface's at normal incidence, and the colour is that of its mirror reflection in daylight. They and ε are means over polarisations. The film is free-standing and has that mean ε, and the sunlight is AM1.5G. The sphere is far smaller than the wavelength, and a value for a range is a mean over photon energy. The dip is the lowest clear local minimum from 390 to 750 nm, and its place is only rough.", "The lowest plasmon is taken as the first energy at which ε₁ rises through zero with an ε₂ under 2, or under 5 if that zero is sharp. The strongest peak of energy loss can lie far higher. Over 8 eV ε₁ often grazes zero, so the plasmon can be many eV wide, and another zero could have counted. Its energy hasn't been tested against measurement."], "values": {"unscreened_plasma_energy_of_free_electrons_eV": 4.01, "least_unscreened_plasma_energy_over_polarisations_eV": 3.73, "polarisation_of_plasmon_and_onset": "along c", "lowest_plasmon_eV": 13.04, "interband_onset_eV": null, "reflectance_percent": {"450 nm": 50, "550 nm": 57, "633 nm": 62, "650 nm": 62}, "permittivity_at_633_nm": {"ε1": -7.5, "ε2": 17}, "dip_in_reflectance": {"wavelength_nm": 400, "reflectance_percent": 45}, "interband_ε2": {"0.5 eV": 55, "0.75 eV": 51, "1 eV": 41, "1.25 eV": 33, "1.5 eV": 24, "2 eV": 16, "3 eV": 10, "5 eV": 5.1}, "plasmonic_quality_−ε1/ε2_at_633_nm": 0.44, "colour_CIELAB": {"L*": 80, "a*": 2, "b*": 7, "C*": 8}, "sunlight_absorbed_by_an_opaque_piece_percent": 38, "daylight_through_a_10_nm_film_percent": 30, "width_of_hyperbolic_range_eV": 0.0, "absorption_of_a_small_sphere_in_water_um2_per_um3": {"400 to 700 nm": 21, "700 to 1350 nm": 4.9}, "mean_interband_ε2_from_800_to_2500_nm": 40}, "structure": {"cell": {"a": 6.46, "b": 10.621, "c": 6.037}, "sites": [["Sr", "4c", 0, 0.2356, 0.25], ["Pd", "4c", 0, 0.9, 0.25], ["Al", "4c", 0, 0.663, 0.25], ["Al", "8e", 0.2756, 0, 0]], "relaxed_in": "r²SCAN", "starting_structure": "a guess, made by putting other elements into another crystal's structure, and relaxing or resizing it with learned potentials"}, "ground_state": {"method": "r²SCAN", "program": "dft", "energy_above_hull_meV_per_atom": 13, "magnetic_order": "none"}, "notes_on_the_results": {"notes": ["The free electrons' plasma energy is 4.01 eV (4.1 along a, 3.7 along b and 4.2 along c). The plasmon is given for light polarised along c, where the crystal conducts best. That polarisation's ε₁ first rises through zero at 0.66 eV, but with an ε₂ of 47 that is too damped to count as a plasmon. The lowest zero that is sharp, or has little loss, is the plasmon at 13.04 eV.", "For light polarised along c, the ε₂ of the transitions between bands is already over 1 at 0.3 eV, the lowest energy that is looked at, so no onset is given. A clear window, in which it stays under 1 just above the plasmon, is looked for only where the plasmon lies under 5 eV.", "At 633 nm, depending on the polarisation, it reflects 62% along a, 65% along b and 58% along c, a contrast of 7 points.", "The absorption of a small sphere of it in water has no strong, clear peak between 0.5 and 5 eV, but rises to 105 μm² per μm³ by 5 eV. The sphere's plasmon needs ε₁ near −3.5 and a small ε₂.", "From 3.12 eV to 3.60 eV, ε₁ is negative for one polarisation and positive for another, and that is the widest of several such stretches. But to count as hyperbolic it has to be larger in size than ε₂ in both, and no such range is 0.05 eV wide. Within that stretch it comes nearest at 3.40 eV, where ε is −1.2 + 11i along a, 1.1 + 10i along b and −5.6 + 12i along c."]}, "run_times": {"this_property": ["r²SCAN single point with independent-particle optics (10 atoms, 300 k-points, 150-point k-mesh for the optics, 119 bands, k·p interpolation between the k-points): 76 s on 4 vCPUs (AMD EPYC)."]}}